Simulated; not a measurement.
{"formula": "SrSiN2", "space_group": "P2_1/c", "property": "point defect", "of": {"defect": "interstitial H"}, "method": {"name": "HSE06 supercell at one k-point, with the atoms held where r²SCAN left them after a search in PBEsol, and corrected for its size", "program": "VASP 6.6.1, with our DFT code for the band gap and the permittivities, and pydefect 0.10.1 for the correction", "known_error": "Hydrogen's levels were 0.09 eV from measured ones on average in eight semiconductors, though in wide gaps it came out deep where a shallow state is also seen."}, "notes": ["Charges from +1 to −1 were calculated, in a supercell of 64 atoms whose images lie 9.6 Å apart. There, at one mean-value k-point, away from Γ, VASP relaxed twelve defect structures with PBEsol, and then, with r²SCAN, the best at each charge that the defect held. A relaxation stops, often at its first step in the second functional, once it is predicted to gain under 4 meV more in the first or 8 meV in the second, and that gain is counted. One that runs out of steps may have up to 50 meV left. The size correction (after Kumagai and Oba) uses a static permittivity of 13.7 to 16.0 by axis.", "Only its likeliest places were calculated, so a lower one may have been missed. Only the nearest neighbours are listed, so longer bonds may be left out.", "The remaining notes are on the crystal's structure and ground state.", "The gap in r²SCAN is typically 20 to 30% too narrow, by our tests."], "caution": "Some of these results are doubtful; see the notes after them.", "structure": {"cell": {"a": 5.995, "b": 7.273, "c": 5.509, "beta": 113.49}, "sites": [["Sr", "4e", 0.1617, 0.0707, 0.3241], ["Si", "4e", 0.3926, 0.6413, 0.4343], ["N", "4e", 0.2819, 0.7274, 0.1188], ["N", "4e", 0.2932, 0.0899, 0.9162]], "relaxed_in": "r²SCAN", "starting_structure": "a measured one from the Crystallography Open Database"}, "values": {"host_band_gap_eV": 4.08, "stable_charges": [1, -1], "transition_levels": [{"charges": "+1/-1", "above_valence_band_eV": 2.35, "below_conduction_band_eV": 1.72}]}, "ground_state": {"method": "r²SCAN", "program": "our DFT code", "energy_above_hull_meV_per_atom": 0, "magnetic_order": "none"}, "notes_on_the_results": {"notes": ["VASP then ran HSE06 on four of the defect's structures and on the perfect cell, with the atoms held. Those are the states that were stable in r²SCAN or might become so, and the hybrid hasn't tested any other charge. The valence-band top is the perfect cell's highest level, moved by r²SCAN's step from its k-point to the true top, and the gap of 4.1 eV is HSE06's by our DFT code.", "As the Fermi level rises through the gap, the defect's charge goes from +1 to −1. (+1/−1) lies 2.35 eV above the valence-band top and 1.72 eV below the conduction-band bottom. It takes more than one electron at once (negative U), and there the charge 0 lies 1.43 eV higher.", "Counting from the valence-band top, the study from r²SCAN's energies, in the same gap, has (+1/−1) at 2.32 eV.", "At a charge of +1, it has 1 N at 1.02 Å. At a charge of −1, it has 1 Si at 1.72 Å and 2 Sr at 2.09 to 2.23 Å.", "HSE06 often makes so wide a gap too narrow, by a few tenths of an eV or, in the widest, by over 2 eV, so levels may lie further from one edge or both than is given, and one just inside the true gap may be missed."]}, "run_times": {"this_property": ["Our DFT code, r²SCAN single point (16 atoms, 48 k-points): 7 s on 4 vCPUs (AMD EPYC).", "Our DFT code, HSE06 single point with band energies (16 atoms, 24 k-points, bands at 3 k-points): 47 s on 16 vCPUs (AMD EPYC).", "Our DFT code, r²SCAN single point with band energies (16 atoms, 90 k-points, bands at 4 k-points): 13 s on 4 vCPUs (AMD EPYC).", "Our DFT code, r²SCAN DFPT Γ-point phonons, permittivity and Born charges with their ground state (16 atoms, 48 k-points, further k-points of its own for the field's response): 28 s on 16 vCPUs (AMD EPYC).", "pydefect, finite-size charge corrections, 22 runs: 2 to 5 s each on 4 vCPUs (AMD EPYC), summing to 56 s.", "Its runs, timed or not, include those on the perfect crystal, and the semilocal search for the defect's structures."]}}